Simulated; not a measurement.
{"formula": "LiMn3S4F2", "space_group": "P-3m1", "property": "relaxed structure and formation energy", "method": {"name": "r²SCAN+rVV10", "program": "dft", "known_error": "On layered crystals in our tests, it missed measured formation enthalpies by 0.08 eV per atom and volumes by 1.9% on average. Its competing phases and elements may have used any of our builds. Put on one zero, their energies agreed within 0.13 meV per atom in nine of ten, but about one magnetic run in fifty ended in another state."}, "notes": ["A learned potential took the relaxation's first steps, and DFT finished it. No distortion of lower symmetry was looked for, except any that an order of spins or orbitals brings, so the crystal may be unstable against one.", "The hull is built from a list of measured and predicted phases of these elements, in the same method. Most of those were relaxed by a learned potential and then loosely by DFT, which in a few left the potential's cell as it was.", "In our tests the cohesive energies of 22 transition metals missed by 0.4 eV per atom on average, and a compound carries its elements' errors in proportion.", "The states at the Fermi level are averaged over about 0.1 eV.", "A label such as Mn1 counts that element's sites, in the structure's order.", "Our list of phases has no other structure of this formula, so none was compared.", "Without a U, r²SCAN+rVV10 can turn an insulating sulfide or selenide with moments into a metal, as r²SCAN did GaV₄S₈ in our tests, though most such metals had no gap in HSE06 either.", "r²SCAN+rVV10 can give a metal moments that are too large, or that the real one lacks, and can choose the wrong order."], "caution": "Some of these results are doubtful; see the notes after them.", "values": {"formation_energy_eV_per_atom": -1.481, "energy_above_hull_meV_per_atom": 176, "cohesive_energy_eV_per_atom": 4.09, "band_gap_eV": 0.0, "states_at_fermi_level_per_eV_per_atom": 0.23, "unenhanced_sommerfeld_coefficient_mJ_per_K2_per_mol_of_atoms": 0.54, "density_g_per_cm3": 3.55, "volume_Å3_per_atom": 15.81, "magnetic_order": "ferromagnetic", "kind_of_order_is_decided_in_this_method": false, "net_moment_μB_per_formula_unit": 12.0, "dimensions_of_bonding": 2, "is_polar": false, "nearest_neighbours_Å": {"Mn–F": 2.17, "Mn–S": 2.35, "Li–S": 2.58}, "neighbours": {"Li": "6 S at 2.58 Å [LiS₆ octahedron, angles 82 to 98°]", "Mn1": "6 S at 2.35 Å [MnS₆ octahedron]", "Mn2": "3 F at 2.17 Å and 3 S at 2.44 Å [MnF₃S₃ octahedron, angles 84 to 103°]", "S1": "3 Mn at 2.44 Å and 3 Li at 2.58 Å", "S2": "3 Mn at 2.35 Å", "F": "3 Mn at 2.17 Å"}, "shortest_distances_of_other_pairs_Å": {"Li–Mn": 3.12, "Li–Li": 3.4, "Mn–Mn": 3.4}, "lowest_mixture_of_other_formulas": [{"formula": "MnS2", "space_group": "P-3m1", "share_of_atoms": 0.45, "formation_energy_eV_per_atom": -0.8, "structure_is_by_analogy": true}, {"formula": "LiF", "space_group": "Fm-3m", "share_of_atoms": 0.2, "formation_energy_eV_per_atom": -3.201, "structure_is_from": "the Materials Project"}, {"formula": "MnS", "space_group": "F-43m", "share_of_atoms": 0.2, "formation_energy_eV_per_atom": -1.103, "structure_is_from": "the Materials Project"}, {"formula": "MnF2", "space_group": "Pbcn", "share_of_atoms": 0.15, "formation_energy_eV_per_atom": -2.91, "structure_is_from": "the Materials Project"}], "energy_above_that_mixture_meV_per_atom": 176}, "structure": {"cell": {"a": 3.396, "c": 15.837}, "sites": [["Li", "1a", 0, 0, 0], ["Mn", "1b", 0, 0, 0.5], ["Mn", "2c", 0, 0, 0.197], ["S", "2d", "1/3", "2/3", 0.1055], ["S", "2d", "1/3", "2/3", 0.4185], ["F", "2d", "1/3", "2/3", 0.7438]], "relaxed_in": "r²SCAN+rVV10", "before_relaxation": {"source": "a calculated one, made by putting other elements into a structure from the Materials Project or the Crystallography Open Database and relaxing it with the learned potential PET-OMat", "space_group": "P-3m1", "cell": {"a": 3.42, "c": 20.582}, "sites": [["Li", "1a", 0, 0, 0], ["Mn", "1b", 0, 0, 0.5], ["Mn", "2c", 0, 0, 0.1551], ["S", "2d", "1/3", "2/3", 0.0798], ["S", "2d", "1/3", "2/3", 0.4377], ["F", "2d", "1/3", "2/3", 0.7972]]}}, "notes_on_the_results": {"notes": ["Another state ties with parallel spins, which are shown by convention.", "The crystal's relaxation moved far from the starting structure.", "Through its 6 S, Li shares faces with 2 Mn, edges with 6 Li, and corners with 12 Mn. Through its 6 S, Mn1 shares edges with 6 Mn. Through its 3 S and 3 F, Mn2 shares a face with 1 Li, edges with 6 Mn, and corners with 6 Li.", "The strongest bonds, judged by their lengths, form layers, and the shortest contact between those is S–F at 3.23 Å.", "The formation energy is relative to bcc Li, antiferromagnetic δ-Mn (lower in r²SCAN+rVV10 than its usual form), orthorhombic S₈ and F₂ molecules.", "The MnS in the mixture lies 13 meV per atom below its usual form, which is in space group Fm-3m (COD 9008675).", "The MnF₂ in the mixture lies 3 meV per atom below its usual form, which is in space group P4_2/mnm (COD 9007535).", "The magnetic order is undecided, since the lowest states are too close to rank with confidence.", "The Mn ions lie on a symmetry axis and, by a rough count from the net moment, may have their d level partly filled, and no run started from a Jahn–Teller distortion that alternates from ion to ion. So r²SCAN+rVV10 could have missed a gap that needs such a distortion, or an order of the orbitals or charges.", "Its electrons could fill whole bands, but these overlap the next by at least 1.15 eV."]}, "run_times": {"relaxation_and_ground_state": ["r²SCAN+rVV10 single point, 4 runs (10 atoms, spin-polarised): from 8 s to 22 s (both of those: 288 k-points, light settings) on 4 vCPUs (Intel Xeon), summing to 64 s.", "r²SCAN+rVV10 single point, 12 runs (spin-polarised, light settings): from 6 s (10 atoms, 288 k-points) to 51 s (40 atoms, 72 k-points) on 16 vCPUs, summing to 2.6 min.", "r²SCAN+rVV10 relaxation, 6 runs (spin-polarised): from 10 s (10 atoms, 288 k-points, 5 steps) to 41 s (10 atoms, 900 k-points, 2 steps) on 16 vCPUs, summing to 2.4 min.", "r²SCAN+rVV10 single point with band energies, 2 runs (10 atoms, 900 k-points, spin-polarised): 10 s (bands at 27 k-points) and 37 s (bands at 211 k-points) on 16 vCPUs.", "Together these used 97 vCPU-minutes."]}}